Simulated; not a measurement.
{"formula": "SrAlGeH", "space_group": "P3m1", "property": "second-order optical susceptibility", "method": {"name": "r²SCAN perturbation theory to third order, for the electrons at low frequency with the ions held", "program": "The DFT code, with our own scripts for the figures over directions", "known_error": "In our tests on CdTe, ZnGeP₂, GaAs and ZnO, whose gaps in r²SCAN are under 1.5 eV, the largest entries were 1.2, 1.2, 1.35 and 3.2 times those measured with infrared light (ZnO's by Zu et al., arXiv:2304.14532), and a smaller entry was far rougher."}, "notes": ["The response has local fields but no excitons, and keeps r²SCAN's own gap, which is about 1.1 eV on its k-mesh, though a mesh can miss the band edges.", "d is half of χ⁽²⁾, in Voigt's notation with x along a and z along c. Symmetry, and Kleinman's at low frequency, gives the entries that aren't listed, and all change sign in the inverted crystal.", "A powder's d is Kurtz and Perry's root mean square over orientations, which ignores phase matching. The largest d is a size, without its sign."], "values": {"powder_d_pm_per_V": 95.5, "largest_d_with_pump_and_harmonic_polarised_alike_pm_per_V": 187, "light_polarised_for_that_d": "along c", "d_pm_per_V": {"d33": 187, "d31": 33.4, "d22": 18.8}, "refractive_indices_for_light_polarised": {"across c": 3.507, "along c": 3.092}, "miller_ratio_pm_per_V": 0.085}, "structure": {"cell": {"a": 4.24, "c": 4.99}, "sites": [["Sr", "1a", 0, 0, 0], ["Al", "1b", "1/3", "2/3", 0.4578], ["Ge", "1c", "2/3", "1/3", 0.5601], ["H", "1b", "1/3", "2/3", 0.1111]], "relaxed_in": "r²SCAN", "starting_structure": "a calculated one from the Materials Project"}, "ground_state": {"method": "r²SCAN", "program": "dft", "energy_above_hull_meV_per_atom": 0, "magnetic_order": "none"}, "notes_on_the_results": {"notes": ["Miller's ratio is the powder's d over the cube of the mean linear susceptibility. The run bounds its own numerical error at 0.09 pm/V in an entry of d.", "The remaining notes are on the crystal's structure and ground state.", "At its size, the gap in r²SCAN is typically 20 to 40% too narrow, by our tests, and can be under half the real one."]}, "run_times": {"this_property": ["r²SCAN DFPT Raman tensors and χ⁽²⁾ with their ground state (4 atoms, 180 k-points, 1,440-point k-mesh for the density and further k-points of its own for the field's response): 1.8 min on 16 vCPUs (AMD EPYC)."]}}